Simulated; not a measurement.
{"formula": "SrGa2O4", "space_group": "P2_1/c", "property": "point defect", "of": {"defect": "Mn on Ga's site", "site": ["Ga", "4e", 0.2201, 0.5645, 0.3697]}, "method": {"name": "HSE06 supercell at one k-point, with the atoms held where r²SCAN left them after a search in PBEsol, and corrected for its size", "program": "VASP 6.6.1, with our DFT code for the band gap and the permittivities, and pydefect 0.10.1 for the correction", "known_error": "Twelve levels of V to Ni in five semiconductors, none an oxide or halide, lay 0.2 eV too near the valence band on average and up to 0.75."}, "notes": ["Only the nearest neighbours are listed, so longer bonds may be left out.", "The remaining notes are on the crystal's structure and ground state.", "The gap in r²SCAN is typically 20 to 30% too narrow, by our tests."], "caution": "Some of these results are doubtful; see the notes after them.", "values": {"host_band_gap_eV": 4.93, "stable_charges": null, "transition_levels": [{"charges": "+3/+2", "above_valence_band_eV": null, "below_conduction_band_eV": null}, {"charges": "+2/+1", "above_valence_band_eV": 1.15, "below_conduction_band_eV": 3.78}, {"charges": "+1/0", "above_valence_band_eV": 2.04, "below_conduction_band_eV": 2.9}, {"charges": "0/-1", "above_valence_band_eV": 3.38, "below_conduction_band_eV": 1.55}]}, "structure": {"cell": {"a": 8.387, "b": 8.99, "c": 10.687, "beta": 93.98}, "sites": [["Sr", "4e", 0.0041, 0.2119, 0.3692], ["Sr", "4e", 0.4639, 0.7374, 0.151], ["Ga", "4e", 0.1777, 0.0559, 0.1402], ["Ga", "4e", 0.2201, 0.5645, 0.3697], ["Ga", "4e", 0.2945, 0.1078, 0.6206], ["Ga", "4e", 0.3043, 0.5948, 0.8901], ["O", "4e", 0.0212, 0.0114, 0.8203], ["O", "4e", 0.1524, 0.2439, 0.076], ["O", "4e", 0.2173, 0.5647, 0.0419], ["O", "4e", 0.2261, 0.7495, 0.2926], ["O", "4e", 0.2594, 0.5859, 0.5395], ["O", "4e", 0.2829, 0.0792, 0.2983], ["O", "4e", 0.3516, 0.0585, 0.7859], ["O", "4e", 0.4903, 0.161, 0.5669]], "relaxed_in": "r²SCAN", "starting_structure": "a calculated one from the Materials Project"}, "ground_state": {"method": "r²SCAN", "program": "our DFT code", "energy_above_hull_meV_per_atom": 0, "magnetic_order": "none"}, "notes_on_the_results": {"notes": ["Charges from +4 to −2 were calculated, in a supercell of 112 atoms whose images lie 12.3 Å apart. There, at one mean-value k-point, away from Γ, VASP relaxed 43 defect structures with PBEsol, and then, with r²SCAN, the best at each charge that the defect held. A relaxation stops, often at its first step in the second functional, once it is predicted to gain under 4 meV more in the first or 8 meV in the second, and that gain is counted. One that runs out of steps may have up to 50 meV left. The size correction (after Kumagai and Oba) uses a static permittivity of 8.4 to 11.0 by axis. Of three sites it is on the one that is lowest at a charge of +4, by 0.42 and 0.45 eV in PBEsol. Its other charges were started only there, and on another site its levels may differ. Of the four sites that Ga has, only three were calculated.", "VASP then ran HSE06 on six of the defect's structures and on the perfect cell, with the atoms held. Those are the states that were stable in r²SCAN or might become so, with any other spin that lay lowest in PBEsol but that neither of the two could hold, and the hybrid hasn't tested any other charge. The valence-band top is the perfect cell's highest level, moved by r²SCAN's step from its k-point to the true top, and the gap of 4.9 eV is HSE06's by our DFT code.", "The study in r²SCAN has these doubts. At a charge of +3, but for the move of the valence-band top to HSE06's, holes are bound hardly more deeply than in the perfect crystal, if at all, and may lie on the host. So that charge isn't counted. Whether a charge more positive than +2 is stable isn't known, since that turns on an energy that this method can't give. The hybrid ran only on its structures, so a level beside a charge of +3 isn't settled here either.", "As the Fermi level rises through the gap, the defect's charge seems to go from +3 to +2, then +1, then 0, then −1. (+3/+2) isn't settled, and came out 0.38 eV above the valence-band top and 4.55 eV below the conduction-band bottom. (+2/+1) lies 1.15 eV above the valence-band top and 3.78 eV below the conduction-band bottom. (+1/0) lies 2.04 eV above the valence-band top and 2.90 eV below the conduction-band bottom. (0/−1) lies 3.38 eV above the valence-band top and 1.55 eV below the conduction-band bottom.", "Counting from the valence-band top, the study from r²SCAN's energies, in the same gap, has (+3/+2) at 0.46 eV; (+2/+1) at 1.63 eV; (+1/0) at 2.55 eV; (0/−1) at 3.70 eV. Not all of that study's levels are settled.", "At a charge of +3, with three unpaired electrons and 64% of the atoms' spin on one Mn, it has 4 O at 1.70 Å, where Ga had 4 O at 1.83 to 1.86 Å. At a charge of +2, with two unpaired electrons and 94% of the atoms' spin on one Mn, it has 4 O at 1.70 Å, where Ga had 4 O at 1.83 to 1.86 Å. At a charge of +1, with three unpaired electrons and 95% of the atoms' spin on one Mn, it has 4 O at 1.77 to 1.80 Å, where Ga had 4 O at 1.83 to 1.86 Å. At a charge of 0, with four unpaired electrons and 95% of the atoms' spin on one Mn, it has 4 O at 1.83 to 1.95 Å, where Ga had 4 O at 1.83 to 1.86 Å. At a charge of −1, with five unpaired electrons and 96% of the atoms' spin on one Mn, it has 4 O at 1.97 to 2.05 Å, where Ga had 4 O at 1.83 to 1.86 Å.", "At a charge of +3, HSE06 leaves a force of 0.7 eV/Å, net of any in the perfect cell, on an atom, so that state might gain up to some tenths of an eV by relaxing.", "At a charge of +4 at least one starting structure didn't settle, or rearranged the whole cell, and is left out. Where Mn has a partly filled d or f shell, its levels are less sure, since its structures and spins come from semilocal functionals, and a hybrid too can misplace such a shell.", "HSE06 often makes so wide a gap too narrow, by a few tenths of an eV or, in the widest, by over 2 eV, so levels may lie further from one edge or both than is given, and one just inside the true gap may be missed."]}, "run_times": {"this_property": ["Our DFT code, r²SCAN single point (56 atoms, 12 k-points): 14 s on 16 vCPUs (AMD EPYC).", "Our DFT code, HSE06 single point (56 atoms, 8 k-points): 3.0 min on 32 vCPUs (AMD EPYC).", "Our DFT code, r²SCAN single point with band energies (56 atoms, 30 k-points, bands at 4 k-points): 21 s on 16 vCPUs (AMD EPYC).", "Our DFT code, r²SCAN DFPT Γ-point phonons, permittivity and Born charges with their ground state (56 atoms, 12 k-points, further k-points of its own for the field's response): 7.0 min on 16 vCPUs (AMD EPYC).", "pydefect, finite-size charge corrections, 47 runs: 2 to 4 s each on 4 vCPUs, summing to 1.8 min.", "Its runs, timed or not, include those on the perfect crystal, and the semilocal search for the defect's structures."]}}